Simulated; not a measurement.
{"formula": "YRh3Si2", "space_group": "Imma", "property": "plasma frequency and Fermi velocity", "method": {"name": "r²SCAN", "program": "The DFT code and BoltzTraP2 26.3.1", "known_error": "In our tests on 28 metals, its plasma frequencies missed the measured ones by 13% in the median and were mostly too high, most of all in the magnets Fe and FeSn, at 1.7 and 2.6 times the measured."}, "notes": ["BoltzTraP2 interpolated the bands from 497 irreducible k-points. The sums over the Fermi surface are at 300 K, without spin–orbit coupling. The plasma frequency is Drude's, unscreened. All electrons are taken to have one mean free path λ, which isn't calculated. Correlations that make electrons heavier are left out."], "caution": "The crystal's structure or ground state is in some doubt; see the notes after the results.", "values": {"plasma_frequency_eV": 2.67, "rms_fermi_velocity_1e5_m_per_s": 5.28, "resistivity_times_mean_free_path_1e-16_ohm_m2": 39.0, "lowest_plasma_frequency_eV": 1.86, "highest_plasma_frequency_eV": 3.76, "resistivity_times_mean_free_path_along_best_axis_1e-16_ohm_m2": 22.7, "resistivity_times_mean_free_path_along_worst_axis_1e-16_ohm_m2": 62.2}, "structure": {"cell": {"a": 7.134, "b": 9.572, "c": 5.522}, "sites": [["Y", "4e", 0, 0.25, 0.7081], ["Rh", "4c", 0.25, 0.25, 0.25], ["Rh", "8f", 0.2849, 0, 0], ["Si", "8h", 0, 0.078, 0.1954]], "relaxed_in": "r²SCAN", "starting_structure": "a calculated one from the Materials Project"}, "ground_state": {"method": "r²SCAN", "program": "dft", "energy_above_hull_meV_per_atom": 0, "magnetic_order": "none"}, "notes_on_the_results": {"notes": ["The plasma frequency is 3.76 eV along a, 1.94 along b and 1.86 along c, with a root mean square of 2.67.", "The resistivity times λ is 22.7 × 10⁻¹⁶ Ω m² along a, 59.6 along b and 62.2 along c, with a harmonic mean of 39.0.", "The remaining notes are on the crystal's structure and ground state.", "Learned potentials relaxed some other structures of this formula and put them higher, and DFT didn't calculate them, so one may still be lower."]}, "run_times": {"this_property": ["r²SCAN single point with band energies, 5 runs (12 atoms, 240 k-points): from 7 s (bands at 89 k-points) to 21 s (bands at 497 k-points) on 16 vCPUs (AMD EPYC), summing to 71 s.", "BoltzTraP2, band interpolation and Boltzmann transport, 3 runs (12 atoms, 4 bands): from 6 s (89 irreducible k-points) to 6 s (497 irreducible k-points) on 4 vCPUs (AMD EPYC), summing to 18 s.", "Together these used 20 vCPU-minutes."]}}